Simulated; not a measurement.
{"formula": "Sc8CO3S3", "space_group": "R-3m", "property": "orbital make-up of the electronic states", "method": {"name": "r²SCAN, with Löwdin's projections of the states", "program": "our DFT code", "known_error": "In our tests on 61 crystals, our DFT code and VASP agreed within 0.05 eV on a centre and 1 point on a share nine times in ten, but another choice of orbitals often changes a share by 10 to 60% of itself, and typically moves a centre by 0.1 eV, or by 0.3 for an early metal's d and 0.7 for a metal's p."}, "notes": ["Our DFT code projects the states on free atoms' orbitals, made orthogonal by Löwdin's method, and our own script averages over energy, so counts and shares are approximate.", "A shell's centre is the mean energy of the middle 80% of its filled states, over all its element's atoms, and its marks are the means around their 10% and 90% points. Its count includes its share of the bonds, so a formally empty shell has one too.", "What a shell has below the lowest energy that is counted, as in the 2s bands of N, O and F, is left out, so its count can be short.", "Energies are from the Fermi level, and states are counted down to −12 eV. A shell may have gaps between its marks, so its centre is a mean and needn't be a level. Weight in a distant band can pull a mark far out, and the centre too.", "Densities of states are of both spins, and are converged to about 5%, except beside narrow peaks and in dips. Those at the Fermi level are averaged over about 0.1 eV, so beside a steep edge they take in its tail.", "The rest of the states lies in shells that aren't named, such as most elements' outer s, or in no orbital, as between the atoms. Most metals' empty p shells aren't projected on, so their neighbours' counts and shares take in part of that weight.", "The d shell of Sc is wide enough to take in part of the neighbours' states, so its weight in the filled states and at the Fermi level can be too high."], "structure": {"cell": {"a": 6.707, "c": 17.192}, "sites": [["Sc", "6c", 0, 0, 0.2665], ["Sc", "18h", 0.1656, 0.8344, 0.0702], ["C", "3a", 0, 0, 0], ["O", "9e", 0.5, 0, 0], ["S", "9d", 0.5, 0, 0.5]], "relaxed_in": "r²SCAN", "starting_structure": "a calculated one from the Alexandria database"}, "values": {"filled_shells": {"Sc 3d": {"electrons_per_atom": 1.8, "centre_eV": -3.02, "lower_mark_eV": -7.0, "upper_mark_eV": -0.3}, "C 2p": {"electrons_per_atom": 3.4, "centre_eV": -3.0, "lower_mark_eV": -3.8, "upper_mark_eV": -2.6}, "O 2p": {"electrons_per_atom": 5.0, "centre_eV": -6.71, "lower_mark_eV": -7.4, "upper_mark_eV": -5.6}, "S 3p": {"electrons_per_atom": 4.7, "centre_eV": -5.37, "lower_mark_eV": -6.9, "upper_mark_eV": -3.8}}, "states_at_the_fermi_level_per_eV_per_atom": 0.39, "mean_states_per_eV_per_atom_in_ranges_from_the_fermi_level": {"−1.5 to 0 eV": 0.35, "−0.3 to 0 eV": 0.34, "0 to 0.3 eV": 0.33, "0 to 1.5 eV": 0.54}, "shares_at_the_fermi_level_percent": {"Sc 3d": 88, "S 3p": 3, "O 2p": 2, "C 2p": 1, "the rest": 6}, "states_at_the_fermi_level_per_eV_per_atom_of_its_element": {"Sc 3d": 0.64, "C 2p": 0.046, "O 2p": 0.049, "S 3p": 0.056}}, "ground_state": {"method": "r²SCAN", "program": "our DFT code", "energy_above_hull_meV_per_atom": 91, "magnetic_order": "none"}, "notes_on_the_results": {"notes": ["Within 1.5 eV of the Fermi level the density of states, per eV and atom and averaged over about 0.1 eV, is highest (0.85) at the upper end of that range. Within 1.5 eV of the Fermi level it is lowest (0.086) at the lower end of that range."]}, "run_times": {"this_property": ["Our DFT code, r²SCAN single point with density of states (15 atoms, 7×7×7 k-mesh, 12×12×12 k-mesh for the density of states): 24 s on 16 vCPUs (Intel Xeon)."]}}